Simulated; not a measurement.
{"formula": "RbGd2CuSeS3", "space_group": "Cmcm", "property": "magnetic ground state among collinear orders", "method": {"name": "r²SCAN", "program": "dft", "known_error": "On compounds whose moments are Gd's in our tests, it told rightly whether a magnet has a net moment or is an antiferromagnet in 74 of 88, and gave a net moment to 14 of the 68 antiferromagnets. Its competing phases and elements may have used any of our builds. Put on one zero, their energies agreed within 0.13 meV per atom in nine of ten, but about one magnetic run in fifty ended in another state."}, "notes": ["The moments are spins alone, and a site's is that within a sphere whose radius is about 0.4 of its atom's shortest bond."], "caution": "Some of these results are doubtful; see the notes after them.", "structure": {"cell": {"a": 4.051, "b": 13.959, "c": 13.97}, "sites": [["Rb", "4c", 0, 0.1156, 0.25], ["Gd", "8f", 0, 0.366, 0.0576], ["Cu", "4c", 0, 0.8321, 0.25], ["Se", "4c", 0, 0.4308, 0.25], ["S", "4a", 0, 0, 0], ["S", "8f", 0, 0.257, 0.6091]], "relaxed_in": "r²SCAN", "starting_structure": "a calculated one from the Open Quantum Materials Database"}, "values": {"magnetic_order": "antiferromagnetic", "kind_of_order_is_decided_in_this_method": true, "net_moment_μB_per_formula_unit": 0.0, "site_moments_μB": {"Gd": [6.96, -6.96]}, "list_of_orders": [{"order": "the ground state's order (spins opposed in none of the Gd–Gd pairs at 4.05 Å, all at 4.07 Å, all at 4.15 Å, all at 5.38 Å and all at 5.74 Å)", "energy_meV_per_magnetic_atom": -4.1}, {"order": "spins opposed in none of the Gd–Gd pairs at 4.05 Å, all at 4.07 Å, all at 4.15 Å, none at 5.38 Å and all at 5.74 Å", "energy_meV_per_magnetic_atom": -3.6}, {"order": "spins opposed in all of the Gd–Gd pairs at 4.05 Å, none at 4.07 Å, half at 4.15 Å, all at 5.38 Å and all at 5.74 Å", "energy_meV_per_magnetic_atom": -3.2}, {"order": "spins opposed in none of the Gd–Gd pairs at 4.05 Å, none at 4.07 Å, all at 4.15 Å, all at 5.38 Å and none at 5.74 Å", "energy_meV_per_magnetic_atom": -2.8}, {"order": "parallel spins", "energy_meV_per_magnetic_atom": 0}]}, "ground_state": {"method": "r²SCAN", "program": "dft", "energy_above_hull_meV_per_atom": 5}, "notes_on_the_results": {"notes": ["By their coarse meshes of k-points, the list's energies can be several meV off.", "Spins are parallel out to 4.05 Å, and opposed in all of the Gd–Gd pairs at 4.07 Å and in all at 4.15 Å. The spins form alternating (001) layers, 1.6 to 5.4 Å apart. The pairs that Se or S bridges at over 140° are Gd–Se–Gd at 5.38 Å (143°), all opposed; and Gd–S–Gd at 5.74 Å (180°), all opposed.", "This is the lowest state found from 13 collinear starts. The list's distances and energies, per Gd, are from rougher runs with fewer k-points, on the structure relaxed from parallel spins. With the full k-points, and relaxed only where that promised a gain, this state lies 4.0 meV per Gd below parallel spins. Relaxing this order promised next to no gain, so its structure is the one to which the parallel start relaxed. The list leaves out further states, from −2.8 up.", "At its size, the gap in r²SCAN is typically 20 to 40% too narrow, by our tests, and can be under half the real one."]}}